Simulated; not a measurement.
{"formula": "GaS", "space_group": "P6_3/mmc", "property": "core-level shift in X-ray photoemission", "of": {"line": "S 2p", "reference": "2H-TaS₂, in space group 194"}, "method": {"name": "r²SCAN without spin–orbit coupling, with a core electron taken out of one atom in a supercell of 72 atoms, and the valence electrons relaxed (ΔSCF). Our own script subtracts the reference crystal's result", "program": "VASP 6.6.1, with our DFT code and pydefect 0.10.1 for a charged supercell's images", "known_error": "In our tests on 31 lines of mostly covalent crystals with a gap and no oxygen or halogen, it missed the measured shifts by 0.3 eV on average, usually too high, and by about 0.9 in diamond, AlN and ZnS, while in ionic oxides most shifts were about 1 eV too high."}, "notes": ["The hole leaves the supercell charged. The screening part includes a correction of +0.26 eV for its periodic images, with the electrons' permittivity of 4.9 to 6.4 that our DFT code gives in r²SCAN.", "Counted from the valence band's top, as the known error's measurements of such crystals are too, a shift tells as much of that top as of the atom's charge. Counted from the Fermi level, as most spectra are, the line would lie higher by up to that top's real distance from the conduction band. The top is r²SCAN's, whose error differs between kinds of state, so a small shift between two crystals with unlike tops may be the functional's.", "A positive shift is a higher binding energy than the reference's. The initial-state part is from the level's depth in the ground state, and the screening part is positive where the hole is screened less well than in the reference. Satellites, vibrations and surfaces are left out.", "The level's depth is from the crystal's own cell, and the screening part from two runs of the supercell with the same settings, with the hole and without. There the hole's atom is a species of its own, and the others may have softer PAW files.", "The reference was calculated at its measured structure.", "The remaining notes are on the crystal's structure and ground state.", "The gap in r²SCAN+rVV10 is typically 20 to 30% too narrow, by our tests."], "structure": {"cell": {"a": 3.581, "c": 15.507}, "sites": [["Ga", "4e", 0, 0, 0.1714], ["S", "4f", "1/3", "2/3", 0.1024]], "relaxed_in": "r²SCAN+rVV10", "starting_structure": "a calculated one from the Materials Project"}, "values": {"binding_energy_from_the_valence_band_top_eV": 161.81, "binding_energy_shift_eV": 1.0, "initial_state_part_eV": 0.38, "screening_part_eV": 0.62, "counted_from": "the valence band's top", "reference_counted_from": "the Fermi level"}, "ground_state": {"method": "r²SCAN+rVV10", "program": "our DFT code", "energy_above_hull_meV_per_atom": 0, "magnetic_order": "none"}, "run_times": {"this_property": ["Our DFT code, r²SCAN DFPT permittivity and Born charges with their ground state (8 atoms, 128 k-points, 128-point k-mesh for the density and further k-points of its own for the field's response): 17 s on 16 vCPUs (AMD EPYC).", "pydefect, image-charge correction: 2 s on 4 vCPUs (Intel Xeon).", "Its runs, timed or not, include those on its reference."]}}